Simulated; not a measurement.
{"property": "core-level binding energies and their shifts (XPS)", "surface": "amorphous InGaZnO₄ with 6.9 OH per nm²", "species": "What this step leaves on the surface.", "step": "Later ligand exchange, on amorphous InGaZnO₄ with 6.9 OH per nm²: first MgCp₂ binds at O–H and loses Cp as CpH; and in this step the grafted group loses Cp as CpH to another O–H", "equation": "O–H* + O–Mg(C₅H₅)* → (O)₂Mg* + CpH", "notation": "A star marks what is bound to the surface. The atoms before a grafted atom count the surface's hydrogens that its ligands have taken, and it may be bonded to more. Cp is cyclopentadienyl.", "molecules": ["MgCp₂, bis(cyclopentadienyl)magnesium", "CpH, cyclopentadiene"], "structure_from": "r²SCAN+rVV10 in our DFT code relaxed it, after a search with a learned potential. In that functional the step's energy is +0.65 eV, where a negative one is downhill. That doesn't show that the step occurs, and the product may have lower forms.", "series": ["Core levels after a step on several surfaces: first MgCp₂ binds at X–H and loses Cp as CpH; and in this step the grafted group loses Cp as CpH to another X–H, changing the surface", "Core levels after a step on amorphous InGaZnO₄ with 6.9 OH per nm²: first M(C₅H₅)₂ binds at O–H and loses Cp as CpH; and in this step the grafted group loses Cp as CpH to another O–H, changing the central atom M", "Core levels after a step on amorphous InGaZnO₄ with 6.9 OH per nm²: MgCp₂ loses one Cp after another, the first as it arrives from the gas, changing the number of ligands already lost"], "slab": "The slab was cut from a glass that the learned potential PET-MAD-S 1.6 quenched from the melt, and that r²SCAN+rVV10 relaxed to zero stress. Its lower part is held, and carries three split water molecules. That potential placed the water, and annealed the slab, and r²SCAN+rVV10 then chose among several forms. Here its cell has 55 O, 12 Zn, 12 In, 12 Ga, 12 H and Mg in all, on 1.16 nm², which makes 0.86 of the added species per nm². This is one patch of 1.2 nm² of one glass, whose sites differ from each other and from other patches'. The clean face is metastable, as a rearranged form of a slab of 105 atoms lies about 0.4 eV lower in r²SCAN+rVV10.", "definition": "A binding energy is the energy that takes one electron out of that atom's core shell, with the other electrons relaxed and the nuclei held, as in the main line of an X-ray photoelectron spectrum (XPS). It counts from the clean face's vacuum level, with the substrate's own lines held where they are on the clean face, as spectra are aligned in practice. A measured spectrum counts from the sample's Fermi level, and so lies several eV lower, so it's the distances between the lines here, the substrate's included, that compare with one. A shift is this line less the other, so that a positive one is a higher binding energy. Its initial-state part is the change in the depth of the shell's Kohn–Sham level without a hole, and its final-state part is the rest, which is negative where the hole is better screened. Satellites, multiplets and vibrations are left out.", "method": "Plane-wave PAW DFT in VASP 6.6.1, in r²SCAN, HSE06 and PBEsol, all on that one structure, with a cutoff of 450 eV, real-space projectors, Gaussian smearing of 0.05 eV, the Γ point, and the Coulomb kernel cut off across the vacuum. The PAW files are O, Zn, In_d, Ga_d, H and Mg_GW. Each energy is the difference of two self-consistent total energies, with and without the hole (ΔSCF). The hole is spherical and has no spin, and the rest of the core is frozen. The runs have no spin. The electron leaves the slab. Our own classical correction turns the thin slab, with a hole in every cell, into a thick solid with one hole. It treats the hole as a charge in a layered dielectric (after Komsa and Pasquarello, Phys. Rev. Lett. 110, 095505, 2013), whose permittivity is the slab's own answer to a field in r²SCAN. With a hole the bands' fillings are held, with few or no empty bands, so VASP's warnings of too few bands and of their order are expected. The energy is minimised until a step gains under 3 meV, or for at most 16 steps (twice, if those still gain over 30), in PBEsol from the ground state's orbitals, and then in each other functional from the last one's. That aims at the state which grows out of the ground state, though where the hole pulls an empty level down, electrons can drift into it. Charges are Bader's, from critic2, and count the hole's own. They're only a rough guide to a shift, since a hole makes its atom's basin swell, and the border between two atoms of one element moves easily. So a species' gain of Bader electrons overstates what the hole draws from the slab, most of all where its atom is bonded to the surface. A bond here is a distance within about 0.4 Å of the sum of two covalent radii.", "scale": "The calculation gives only differences, so each functional is made to match one measured line of each element, which no shift depends on: Mg 2p3/2 at 49.5 eV from the Fermi level in magnesium (as given by the X-Ray Data Booklet), with HSE06 made to match r²SCAN on MgCp2 gas instead; O 1s at 539.9 eV in H2O gas (as given by Ozaki et al., 2016); Ga 2p3/2 at 1116.4 eV from the Fermi level in gallium (as given by the X-Ray Data Booklet), with HSE06 made to match r²SCAN on GaMe3 gas instead; In 3d5/2 at 443.9 eV from the Fermi level in indium (as given by the X-Ray Data Booklet), with HSE06 made to match r²SCAN on InMe3 gas instead; Zn 2p3/2 at 1021.8 eV from the Fermi level in zinc (as given by the X-Ray Data Booklet), with HSE06 made to match r²SCAN on ZnMe2 gas instead. ", "known_errors": "Our lab check was on OH, water and small molecules on oxides, half of them on TiO₂. r²SCAN missed 14 measured shifts between two lines of one element in one sample by 0.30 eV on average, or 11% of their mean size (HSE06 by 0.31 eV and PBEsol by 0.29 eV), and by 1.1 at most, and had the right sign in 14 of the 14 of 0.2 eV or more. It missed 4 distances between lines of unlike elements by 0.34 eV on average, or 0.16% (HSE06 by 0.26 eV and PBEsol by 0.53 eV), and by 0.5 at most. That met our own marks. It had no case like this one, with such a species on this sort of substrate, so these values' errors may be larger. The scale of Mg, Ga, In and Zn is set in a metallic crystal, and carries over to other materials less well. On such scales r²SCAN's binding energies of gases were off from measurements by -0.1 to +0.1 eV for Sn, -1.2 to -0.3 eV for Ti, -1.1 to -0.3 eV for Cr, +0.3 to +0.4 eV for Fe and +0.2 to +0.9 eV for Co (at most 0.3%), and no other element was tested. A distance between such a line and another element's has that error too, and shifts between like compounds should be surer. On the molecules by which we chose the PAW files, r²SCAN's shifts differed on average from those of all-electron PySCF, whose whole core relaxes, by 0.29 eV for Mg (12%; 4 molecules; 0.07 eV in the final-state part alone), 0.03 eV for O (2%; 8 molecules; 0.05 eV in the final-state part alone), 0.04 eV for Ga (2%; 4 molecules; 0.29 eV in the final-state part alone), 0.04 eV for In (2%; 3 molecules; 0.08 eV in the final-state part alone) and 0.14 eV for Zn (6%; 3 molecules; 0.29 eV in the final-state part alone). In tests on a few insulators and semiconductors, a line moved by 0.03 eV on average and 0.16 at most with the holes twice as far apart, at the same coverage (21 holes, in PBEsol); by 0.03 eV on average and 0.10 at most with a thicker slab (9 holes, in PBEsol); by 0.01 eV on average and 0.08 at most with a finer k-mesh (15 holes, in PBEsol); by 0.03 eV on average and 0.13 at most with a cutoff of 600 eV and exact projectors (9 holes, in r²SCAN). Between our thin slabs of one compound, the distance of the substrate's own lines from each other varies by up to about 0.4 eV (0.7 in SrTiO₃). No shift of a surface species from a free molecule was checked against measurements, and such a one also has the error of the face's vacuum level. The lines are for this coverage, and include the field of the species in the other cells. In three PBEsol tests outside metals, a quarter of the coverage moved a line by 0.14 to 0.37 eV, or 14 to 27% of the species' change to the vacuum level. A line also depends on its structure: bonds 0.02 Å shorter moved one molecule's Hf 4f by 0.22 eV.", "doubts_on_the_structure": ["Each line's atom is described by its bonds in the structure that was used."], "not_calculated": "The lines of 10 further sorts of atom in or beside the species.", "substrate": {"about": "Its own lines are of a hole on one atom near the clean slab's middle, which is only 5 Å under its outermost atoms, moved by their initial-state shifts to the mean of that element's atoms there.", "binding_energy_eV": {"In 3d5/2": {"r²SCAN": 448.97, "HSE06": 449.05, "PBEsol": 448.82}, "Ga 2p3/2": {"r²SCAN": 1121.72, "HSE06": 1121.84, "PBEsol": 1121.49}, "Zn 2p3/2": {"r²SCAN": 1025.85, "HSE06": 1025.97, "PBEsol": 1025.75}, "O 1s": {"r²SCAN": 534.55, "HSE06": 534.54, "PBEsol": 534.64}}, "standard_deviation_of_those_atoms'_levels_in_r²SCAN_eV": {"In": 0.35, "Ga": 0.36, "Zn": 0.21, "O": 0.43}, "electronic_permittivity_in_the_slab's_middle_in_r²SCAN": 4.1, "change_of_the_vacuum_level_from_the_clean_face's_in_r²SCAN_eV": 0.66}, "lines": [{"line": "Mg 2p3/2", "atom": "Mg1", "which_is": "Mg, bonded to 5 O of the surface", "atoms_like_it_with_itself": 1, "bond_lengths_ang": {"surface O": [2.02, 2.02, 2.12, 2.12, 2.14]}, "height_over_the_clean_face's_outermost_heavy_atom_ang": -1.4, "binding_energy_eV": {"r²SCAN": 55.17, "HSE06": 55.33, "PBEsol": 54.94}, "shifts": [{"from": "free MgCp2's Mg bonded to 10 C", "eV": {"r²SCAN": -1.49, "HSE06": -1.33, "PBEsol": -1.56}, "initial-state_part_in_r²SCAN_eV": -0.86, "final-state_part_in_r²SCAN_eV": -0.63}], "in_r²SCAN": {"bader_charge_without_and_with_the_hole_e": [1.7, 2.31], "species'_gain_of_bader_electrons_with_the_hole": 0.38, "correction_for_the_hole's_images_already_included_eV": 2.57}}, {"line": "O 1s", "atom": "O2", "which_is": "surface O bonded to H and 2 Zn, and to Mg of the species", "atoms_like_it_with_itself": 1, "bond_lengths_ang": {"H": [0.96], "Zn": [1.98, 2.06], "species Mg": [2.14]}, "height_over_the_clean_face's_outermost_heavy_atom_ang": -1.8, "binding_energy_eV": {"r²SCAN": 537.2, "HSE06": 537.18, "PBEsol": 537.18}, "shifts": [{"from": "the substrate's own line", "eV": {"r²SCAN": 2.65, "HSE06": 2.65, "PBEsol": 2.54}, "initial-state_part_in_r²SCAN_eV": 1.29, "final-state_part_in_r²SCAN_eV": 1.36}], "in_r²SCAN": {"bader_charge_without_and_with_the_hole_e": [-1.3, null], "correction_for_the_hole's_images_already_included_eV": 2.54}}, {"line": "Ga 2p3/2", "atom": "Ga3", "which_is": "surface Ga bonded to 4 O", "atoms_like_it_with_itself": 2, "bond_lengths_ang": {"O": [1.79, 1.82, 1.86, 2.13]}, "height_over_the_clean_face's_outermost_heavy_atom_ang": -1.7, "binding_energy_eV": {"r²SCAN": 1121.59, "HSE06": 1121.69, "PBEsol": 1121.44}, "shifts": [{"from": "the substrate's own line", "eV": {"r²SCAN": -0.13, "HSE06": -0.15, "PBEsol": -0.05}, "initial-state_part_in_r²SCAN_eV": -0.4, "final-state_part_in_r²SCAN_eV": 0.27}], "in_r²SCAN": {"bader_charge_without_and_with_the_hole_e": [1.86, 2.23], "range_of_the_like_atoms'_initial-state_shifts_from_this_one_eV": [0.0, 0.08], "correction_for_the_hole's_images_already_included_eV": 2.56}}, {"line": "Ga 2p3/2", "atom": "Ga4", "which_is": "surface Ga bonded to 4 O", "atoms_like_it_with_itself": 1, "bond_lengths_ang": {"O": [1.85, 1.88, 1.9, 1.99]}, "height_over_the_clean_face's_outermost_heavy_atom_ang": -4.6, "binding_energy_eV": {"r²SCAN": 1121.79, "HSE06": 1121.94, "PBEsol": 1121.58}, "shifts": [{"from": "the substrate's own line", "eV": {"r²SCAN": 0.07, "HSE06": 0.1, "PBEsol": 0.09}, "initial-state_part_in_r²SCAN_eV": 0.07, "final-state_part_in_r²SCAN_eV": 0.0}], "in_r²SCAN": {"bader_charge_without_and_with_the_hole_e": [1.88, 2.23], "correction_for_the_hole's_images_already_included_eV": 2.36}}, {"line": "In 3d5/2", "atom": "In5", "which_is": "surface In bonded to 5 O", "atoms_like_it_with_itself": 2, "bond_lengths_ang": {"O": [2.09, 2.12, 2.13, 2.16, 2.18]}, "height_over_the_clean_face's_outermost_heavy_atom_ang": -4.1, "binding_energy_eV": {"r²SCAN": 448.95, "HSE06": 449.03, "PBEsol": 448.81}, "shifts": [{"from": "the substrate's own line", "eV": {"r²SCAN": -0.03, "HSE06": -0.02, "PBEsol": -0.01}, "initial-state_part_in_r²SCAN_eV": -0.08, "final-state_part_in_r²SCAN_eV": 0.05}], "in_r²SCAN": {"bader_charge_without_and_with_the_hole_e": [1.93, 2.36], "range_of_the_like_atoms'_initial-state_shifts_from_this_one_eV": [0.0, 0.15], "correction_for_the_hole's_images_already_included_eV": 2.38}}, {"line": "Zn 2p3/2", "atom": "Zn6", "which_is": "surface Zn bonded to 4 O", "atoms_like_it_with_itself": 1, "bond_lengths_ang": {"O": [1.87, 1.97, 2.01, 2.07]}, "height_over_the_clean_face's_outermost_heavy_atom_ang": -1.5, "binding_energy_eV": {"r²SCAN": 1025.95, "HSE06": 1026.05, "PBEsol": 1025.88}, "shifts": [{"from": "the substrate's own line", "eV": {"r²SCAN": 0.1, "HSE06": 0.08, "PBEsol": 0.13}, "initial-state_part_in_r²SCAN_eV": -0.15, "final-state_part_in_r²SCAN_eV": 0.25}], "in_r²SCAN": {"bader_charge_without_and_with_the_hole_e": [1.29, 1.89], "correction_for_the_hole's_images_already_included_eV": 2.58}}, {"line": "Zn 2p3/2", "atom": "Zn7", "which_is": "surface Zn bonded to 4 O", "atoms_like_it_with_itself": 1, "bond_lengths_ang": {"O": [1.93, 1.95, 1.98, 2.06]}, "height_over_the_clean_face's_outermost_heavy_atom_ang": -2.6, "binding_energy_eV": {"r²SCAN": 1026.35, "HSE06": 1026.48, "PBEsol": 1026.24}, "shifts": [{"from": "the substrate's own line", "eV": {"r²SCAN": 0.51, "HSE06": 0.51, "PBEsol": 0.49}, "initial-state_part_in_r²SCAN_eV": 0.29, "final-state_part_in_r²SCAN_eV": 0.22}], "in_r²SCAN": {"bader_charge_without_and_with_the_hole_e": [1.3, 1.89], "correction_for_the_hole's_images_already_included_eV": 2.48}}], "agreement_of_the_functionals": {"shifts_whose_sign_they_agree_on": 3, "shifts_whose_sign_they_disagree_on": 0, "other_shifts_within_0.1_eV_of_zero_in_one_or_more": 4, "their_mean_span": "0.08 eV, or 11% of the shifts' mean size"}, "clean_face's_top_atoms'_binding_energies_in_r²SCAN_eV": ["O bonded to H, Ga and In, 2.7 Å deep: 535.99", "O bonded to H, Ga and In, 0.3 Å deep: 537.20", "Ga bonded to 4 O, 2.0 Å deep: 1121.90", "Ga bonded to 4 O, 2.5 Å deep: 1122.23", "Zn bonded to 4 O, 1.8 Å deep: 1026.25", "In bonded to 5 O, 1.4 Å deep: 449.67", "O bonded to H and Ga, 0.0 Å deep: 536.09", "O bonded to H and Ga, 0.4 Å deep: 536.46", "O bonded to H and 2 Zn, 1.8 Å deep: 536.45", "O bonded to H, In and Zn, 0.5 Å deep: 535.83", "Ga bonded to 5 O, 1.8 Å deep: 1122.26"], "structure": {"about": "In Å, with z along the outward normal. The atoms with lines are numbered, and the rest of the species and the slab's nearest atoms follow.", "cell_ang": [[10.829, 0.0, 0.0], [0.318, 10.751, 0.0], [0.0, 0.0, 23.0]], "atoms": ["Mg1 0.00 0.00 0.00", "O2 -0.81 -1.95 -0.38", "Ga3 -6.93 3.00 -0.27", "Ga4 -5.96 4.12 -3.18", "In5 -7.46 0.74 -2.67", "Zn6 -5.31 0.12 -0.05", "Zn7 -2.59 -1.30 -1.18", "H -0.83 -2.49 0.42", "O -5.76 1.86 0.46", "O -7.58 4.44 0.64", "O -4.35 4.67 -3.90", "O -8.26 2.10 -1.20", "O -7.62 4.95 -2.91", "O -5.90 2.25 -2.85", "O -4.02 -2.58 -1.43", "O -3.46 0.42 -0.91", "O -4.65 -1.31 1.15", "O -1.46 -1.29 -2.80", "Zn -0.07 -2.74 -2.03", "O -5.62 4.37 -1.23", "O -6.66 -0.68 -1.32", "O 1.82 -0.81 0.31", "O -1.62 0.21 1.18", "O -8.07 -0.64 -4.12", "O 0.24 0.66 -2.00", "O -0.18 2.10 0.15", "O -8.29 2.02 -4.16", "O -6.67 4.16 -5.50", "H 2.41 -0.10 0.59", "H -4.96 -1.26 2.06", "Ga -6.37 5.65 0.15"]}, "run_times": ["the ground state of a slab in VASP, in PBEsol and then r²SCAN and then HSE06, with its answer to a field (104 atoms): 1,113 s on 16 vCPUs (AMD EPYC).", "a core hole of a slab in VASP, in PBEsol and then r²SCAN and then HSE06, 7 runs (104 atoms): 650 to 1,387 s each on 16 vCPUs (AMD EPYC, Intel Xeon)."]}